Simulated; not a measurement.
{"formula": "Ac2AuO2", "space_group": "I4/mmm", "property": "electric field gradients and quadrupole couplings", "method": {"name": "r²SCAN", "program": "dft", "known_error": "These runs use's own PAW data, which differ from the ground state's."}, "notes": ["The gradients are for atoms at rest. Vzz is the tensor's principal value of largest size. A coupling is the size of eQVzz/h, for the isotope's tabulated quadrupole moment Q (Stone, IAEA, INDC(NDS)-0833, 2021).", "Spin–orbit coupling is left out, which can move the gradients at and beside Au. In our tests it moved some heavy elements' by next to nothing, and Bi's in Bi₂Se₃ by over half.", "We haven't compared a gradient at Ac with measurement, so the known error doesn't cover it."], "caution": "Some of these results are doubtful; see the notes after them.", "structure": {"cell": {"a": 4.198, "c": 13.362}, "sites": [["Au", "2a", 0, 0, 0], ["Ac", "4e", 0, 0, 0.3467], ["O", "4d", 0, 0.5, 0.25]], "relaxed_in": "r²SCAN", "starting_structure": "a calculated one from the Alexandria database"}, "values": {"sites": {"Au": {"Vzz_1e21_V_per_m2": 30.5, "asymmetry": 0.0, "Vzz_axis": "along c", "isotope": "197Au", "quadrupole_coupling_size_MHz": 403, "highest_NQR_line_MHz": 202}, "Ac": {"Vzz_1e21_V_per_m2": 7.09, "asymmetry": 0.0}, "O": {"Vzz_1e21_V_per_m2": 0.63, "asymmetry": 0.0, "isotope": "17O", "quadrupole_coupling_size_MHz": 0.388, "highest_NQR_line_MHz": 0.116}}}, "ground_state": {"method": "r²SCAN", "program": "dft", "energy_above_hull_meV_per_atom": 0, "magnetic_order": "none"}, "notes_on_the_results": {"notes": ["By Löwdin's projections in the DFT code, Au's d orbitals hold 9.71 electrons, and dxy + dx²−y² − (dxz + dyz)/2 − dz² is −0.01, with z along the axis of Vzz. These counts move charge from anions to cations, so they compare only between sites with like neighbours, and to about 0.03 electron. A positive imbalance makes Vzz more positive, but uneven p orbitals, which aren't counted, often outweigh it.", "The gradient at Au is less sure than the known error says. Those of linear gold(I) were 11 to 38% too small, and those of square-planar gold(III) up to 1.9 mm/s off, most of all where the measured one is near zero.", "At Ac and O, a coarser mesh of k-points may change the gradient by up to a quarter, or by 0.04 × 10²¹ V/m² where it is small."]}, "run_times": {"this_property": ["r²SCAN single point with electric field gradients (5 atoms, 3,456 k-points): 31 s on 4 vCPUs (Intel Xeon).", "r²SCAN single point with electric field gradients on a coarser k-mesh as a check (5 atoms, 1,728 k-points): 27 s on 4 vCPUs (Intel Xeon).", "r²SCAN single point (5 atoms, 800 k-points): 27 s on 4 vCPUs (Intel Xeon).", "Together these used 5.7 vCPU-minutes."]}}